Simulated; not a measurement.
{"material": "amorphous Pr₀.₆Ti₀.₄O₁.₀₃N₀.₄₄ on GaN", "family": "amorphous insulators on GaN and silicon carbide", "design": {"channel": "GaN", "host": "Pr", "guest": "Ti", "share": 0.4, "nitrogen": 0.3}, "what": "one periodic stack of amorphous Pr₀.₆Ti₀.₄O₁.₀₃N₀.₄₄ and GaN(0001), with two interfaces", "formula": "Ga120Pr25Ti17H18N141O49", "method": "Quenched from the melt with the learned potential PET-MAD, and partly relaxed in r²SCAN (our DFT code) with the channel's inner planes held. The barriers use this stack's line-up, HSE06 edges for the channel, and dielectric-dependent PBE0 edges for the vibrating glass. The channel is two mirrored halves, whose backs are capped with hydrogen and face each other across a gap.", "check_against_measurements": {"summary": "Barriers for holes were compared with 18 photoemission values from three groups, mostly of simple oxides on GaN. A change of insulator within one group's values was 0.63 eV off, against 1.03 eV for predicting no change, but among the metal oxides alone it was hardly better than predicting no change. Barriers for electrons failed the same check (1.6 eV off, no better than no change), and oxynitrides, the interface's own dipole and the other properties are unchecked.", "properties": {"barrier for holes": {"bar": "missed, with an error in a change of 0.63 eV, where 0.5 was allowed and predicting no change gives 1.03", "least_change_taken_as_resolved": "0.65 eV"}}, "failed": {"barrier for electrons": "an error in a change of 1.63 eV, against a bar of 0.50 and 1.60 for predicting no change"}}, "known_limit": "Against 12 measured cases on GaN and SiC, ten of this method's conduction edges were within about 0.8 eV, as often high as low. MgO's was about 3 eV too low, and that of an oxide of Al and Ti 1.5 eV too high. So a change in the barrier for electrons between insulators was no better than predicting none. Where our DFT code holds a lanthanide's 4f shell in the core, it uses pslibrary's PAW files with an added f projector. That projector was set by agreement with VASP, so a repeat in VASP isn't wholly independent.", "caveats": ["The learned potential treated Pr as La. DFT has Pr with its 4f shell in the core, so the edges leave out any 4f levels.", "By our own rule, a cell is partly crystallised if its cations' strongest Bragg peak is over half a perfect crystal's. Glassy ones have 0.15 to 0.4 of it, and some lie between.", "The hybrid's gaps of these glasses can miss those of real films by about 2 eV either way. Silica's is 9.9 eV against a measured 8.9 (Afanas'ev and Stesmans, 2000), and MgO's barriers on GaN are 2.3 eV for holes and 0.1 for electrons, against a measured 1.2 and 2.8 (Supardan and colleagues, 2019)."], "quench_ps": 13.8, "partly_crystallised": false, "strongest_bragg_peak_of_the_cations": 0.23, "barriers_ev": {"electrons": 0.489, "holes": 0.243}, "r2scan_gap_at_one_k_point_ev": 1.97, "largest_force_left_ev_angstrom": 0.199, "structure_from_learned_potential": {"lattice_angstrom": [[9.567, 5.524, 0.0], [-9.567, 5.524, 0.0], [0.0, 0.0, 47.344]], "sites_fractional": [["Ga", 0.004, 0.5183, 0.5924], ["Ga", 0.1484, 0.8143, 0.5905], ["Ga", 0.9988, 0.0084, 0.5934], ["Ga", 0.1646, 0.3361, 0.5951], ["Ga", 0.3357, 0.6684, 0.5936], ["Ga", 0.333, 0.1633, 0.5957], ["Ga", 0.5027, 0.5014, 0.5854], ["Ga", 0.6707, 0.8455, 0.5926], ["Ga", 0.4868, 0.9903, 0.5952], ["Ga", 0.6772, 0.328, 0.5935], ["Ga", 0.8277, 0.6722, 0.5903], ["Ga", 0.8206, 0.1814, 0.593], ["N", 0.1751, 0.6664, 0.5763], ["N", 0.3204, 0.9912, 0.5811], ["N", 0.1716, 0.1738, 0.5807], ["N", 0.3327, 0.499, 0.5802], ["N", 0.4983, 0.8332, 0.5796], ["N", 0.5052, 0.3324, 0.5816], ["N", 0.6623, 0.6731, 0.5772], ["N", 0.8361, 0.0169, 0.579], ["N", 0.6479, 0.1544, 0.5775], ["N", 0.8312, 0.5048, 0.5787], ["N", 0.9955, 0.8376, 0.5783], ["N", 0.0003, 0.343, 0.5813], ["Ga", 0.168, 0.6665, 0.5363], ["Ga", 0.3326, 0.9989, 0.5388], ["Ga", 0.1675, 0.1676, 0.5388], ["Ga", 0.331, 0.5001, 0.5375], ["Ga", 0.4998, 0.8339, 0.5383], ["Ga", 0.5008, 0.3307, 0.5379], ["Ga", 0.6676, 0.6693, 0.5363], ["Ga", 0.834, 0.0027, 0.5381], ["Ga", 0.6642, 0.164, 0.5372], ["Ga", 0.8331, 0.5002, 0.5375], ["Ga", 0.9999, 0.8347, 0.5372], ["Ga", 1.0, 0.3342, 0.5386], ["N", 0.0, 0.5, 0.5243], ["N", 0.1667, 0.8333, 0.5243], ["N", 0.0, 0.0, 0.5243], ["N", 0.1667, 0.3333, 0.5243], ["N", 0.3333, 0.6667, 0.5243], ["N", 0.3333, 0.1667, 0.5243], ["N", 0.5, 0.5, 0.5243], ["N", 0.6667, 0.8333, 0.5243], ["N", 0.5, 0.0, 0.5243], ["N", 0.6667, 0.3333, 0.5243], ["N", 0.8333, 0.6667, 0.5243], ["N", 0.8333, 0.1667, 0.5243], ["Ga", 0.0, 0.5, 0.4829], ["Ga", 0.1667, 0.8333, 0.4829], ["Ga", 0.0, 0.0, 0.4829], ["Ga", 0.1667, 0.3333, 0.4829], ["Ga", 0.3333, 0.6667, 0.4829], ["Ga", 0.3333, 0.1667, 0.4829], ["Ga", 0.5, 0.5, 0.4829], ["Ga", 0.6667, 0.8333, 0.4829], ["Ga", 0.5, 0.0, 0.4829], ["Ga", 0.6667, 0.3333, 0.4829], ["Ga", 0.8333, 0.6667, 0.4829], ["Ga", 0.8333, 0.1667, 0.4829], ["N", 0.1667, 0.6667, 0.4694], ["N", 0.3333, 1.0, 0.4694], ["N", 0.1667, 0.1667, 0.4694], ["N", 0.3333, 0.5, 0.4694], ["N", 0.5, 0.8333, 0.4694], ["N", 0.5, 0.3333, 0.4694], ["N", 0.6667, 0.6667, 0.4694], ["N", 0.8333, 1.0, 0.4694], ["N", 0.6667, 0.1667, 0.4694], ["N", 0.8333, 0.5, 0.4694], ["N", 0.0, 0.8333, 0.4694], ["N", 1.0, 0.3333, 0.4694], ["Ga", 0.1667, 0.6667, 0.4281], ["Ga", 0.3333, 1.0, 0.4281], ["Ga", 0.1667, 0.1667, 0.4281], ["Ga", 0.3333, 0.5, 0.4281], ["Ga", 0.5, 0.8333, 0.4281], ["Ga", 0.5, 0.3333, 0.4281], ["Ga", 0.6667, 0.6667, 0.4281], ["Ga", 0.8333, 1.0, 0.4281], ["Ga", 0.6667, 0.1667, 0.4281], ["Ga", 0.8333, 0.5, 0.4281], ["Ga", 0.0, 0.8333, 0.4281], ["Ga", 1.0, 0.3333, 0.4281], ["N", 0.0, 0.5, 0.4145], ["N", 0.1667, 0.8333, 0.4145], ["N", 0.0, 0.0, 0.4145], ["N", 0.1667, 0.3333, 0.4145], ["N", 0.3333, 0.6667, 0.4145], ["N", 0.3333, 0.1667, 0.4145], ["N", 0.5, 0.5, 0.4145], ["N", 0.6667, 0.8333, 0.4145], ["N", 0.5, 0.0, 0.4145], ["N", 0.6667, 0.3333, 0.4145], ["N", 0.8333, 0.6667, 0.4145], ["N", 0.8333, 0.1667, 0.4145], ["Ga", 0.0, 0.5, 0.3732], ["Ga", 0.1667, 0.8333, 0.3732], ["Ga", 0.0, 0.0, 0.3732], ["Ga", 0.1667, 0.3333, 0.3732], ["Ga", 0.3333, 0.6667, 0.3732], ["Ga", 0.3333, 0.1667, 0.3732], ["Ga", 0.5, 0.5, 0.3732], ["Ga", 0.6667, 0.8333, 0.3732], ["Ga", 0.5, 0.0, 0.3732], ["Ga", 0.6667, 0.3333, 0.3732], ["Ga", 0.8333, 0.6667, 0.3732], ["Ga", 0.8333, 0.1667, 0.3732], ["N", 0.1667, 0.6667, 0.3597], ["N", 0.3333, 1.0, 0.3597], ["N", 0.1667, 0.1667, 0.3597], ["N", 0.3333, 0.5, 0.3597], ["N", 0.5, 0.8333, 0.3597], ["N", 0.5, 0.3333, 0.3597], ["N", 0.6667, 0.6667, 0.3597], ["N", 0.8333, 1.0, 0.3597], ["N", 0.6667, 0.1667, 0.3597], ["N", 0.8333, 0.5, 0.3597], ["N", 0.0, 0.8333, 0.3597], ["N", 1.0, 0.3333, 0.3597], ["H", 0.3333, 1.0, 0.3381], ["H", 0.1667, 0.1667, 0.3381], ["H", 0.3333, 0.5, 0.3381], ["H", 0.5, 0.8333, 0.3381], ["H", 0.6667, 0.6667, 0.3381], ["H", 0.6667, 0.1667, 0.3381], ["H", 0.8333, 0.5, 0.3381], ["H", 0.0, 0.8333, 0.3381], ["H", 1.0, 0.3333, 0.3381], ["Ga", 0.006, 0.5073, 0.9989], ["Ga", 0.1666, 0.836, 0.9993], ["Ga", 0.9987, 0.9986, 0.0021], ["Ga", 0.1747, 0.3312, 0.9967], ["Ga", 0.3378, 0.6627, 0.0005], ["Ga", 0.3408, 0.1684, 0.9987], ["Ga", 0.5207, 0.5019, 0.0024], ["Ga", 0.6744, 0.8361, 0.0012], ["Ga", 0.4976, 0.9966, 0.9996], ["Ga", 0.6681, 0.3523, 0.0003], ["Ga", 0.818, 0.6517, 0.0013], ["Ga", 0.832, 0.1699, 0.9967], ["N", 0.1734, 0.6706, 0.0126], ["N", 0.3333, 0.0006, 0.0134], ["N", 0.171, 0.1651, 0.0123], ["N", 0.3421, 0.4962, 0.0121], ["N", 0.504, 0.8328, 0.0138], ["N", 0.4964, 0.3279, 0.0161], ["N", 0.6698, 0.6732, 0.0165], ["N", 0.8353, 0.0068, 0.0142], ["N", 0.6657, 0.1746, 0.0108], ["N", 0.8419, 0.5011, 0.0152], ["N", 0.9921, 0.8252, 0.0125], ["N", 0.0068, 0.3366, 0.0105], ["Ga", 0.1674, 0.6672, 0.0544], ["Ga", 0.3336, 0.0007, 0.0545], ["Ga", 0.1685, 0.1676, 0.0542], ["Ga", 0.3341, 0.4988, 0.0543], ["Ga", 0.5006, 0.8333, 0.0549], ["Ga", 0.4991, 0.3317, 0.0562], ["Ga", 0.6672, 0.668, 0.0566], ["Ga", 0.8332, 0.0013, 0.0551], ["Ga", 0.6669, 0.168, 0.0536], ["Ga", 0.8347, 0.4998, 0.0557], ["Ga", 0.9989, 0.8318, 0.0546], ["Ga", 0.0009, 0.3335, 0.0533], ["N", 0.0, 0.5, 0.0684], ["N", 0.1667, 0.8333, 0.0684], ["N", 0.0, 0.0, 0.0684], ["N", 0.1667, 0.3333, 0.0684], ["N", 0.3333, 0.6667, 0.0684], ["N", 0.3333, 0.1667, 0.0684], ["N", 0.5, 0.5, 0.0684], ["N", 0.6667, 0.8333, 0.0684], ["N", 0.5, 0.0, 0.0684], ["N", 0.6667, 0.3333, 0.0684], ["N", 0.8333, 0.6667, 0.0684], ["N", 0.8333, 0.1667, 0.0684], ["Ga", 0.0, 0.5, 0.1097], ["Ga", 0.1667, 0.8333, 0.1097], ["Ga", 0.0, 0.0, 0.1097], ["Ga", 0.1667, 0.3333, 0.1097], ["Ga", 0.3333, 0.6667, 0.1097], ["Ga", 0.3333, 0.1667, 0.1097], ["Ga", 0.5, 0.5, 0.1097], ["Ga", 0.6667, 0.8333, 0.1097], ["Ga", 0.5, 0.0, 0.1097], ["Ga", 0.6667, 0.3333, 0.1097], ["Ga", 0.8333, 0.6667, 0.1097], ["Ga", 0.8333, 0.1667, 0.1097], ["N", 0.1667, 0.6667, 0.1232], ["N", 0.3333, 1.0, 0.1232], ["N", 0.1667, 0.1667, 0.1232], ["N", 0.3333, 0.5, 0.1232], ["N", 0.5, 0.8333, 0.1232], ["N", 0.5, 0.3333, 0.1232], ["N", 0.6667, 0.6667, 0.1232], ["N", 0.8333, 1.0, 0.1232], ["N", 0.6667, 0.1667, 0.1232], ["N", 0.8333, 0.5, 0.1232], ["N", 0.0, 0.8333, 0.1232], ["N", 1.0, 0.3333, 0.1232], ["Ga", 0.1667, 0.6667, 0.1646], ["Ga", 0.3333, 1.0, 0.1646], ["Ga", 0.1667, 0.1667, 0.1646], ["Ga", 0.3333, 0.5, 0.1646], ["Ga", 0.5, 0.8333, 0.1646], ["Ga", 0.5, 0.3333, 0.1646], ["Ga", 0.6667, 0.6667, 0.1646], ["Ga", 0.8333, 1.0, 0.1646], ["Ga", 0.6667, 0.1667, 0.1646], ["Ga", 0.8333, 0.5, 0.1646], ["Ga", 0.0, 0.8333, 0.1646], ["Ga", 1.0, 0.3333, 0.1646], ["N", 0.0, 0.5, 0.1781], ["N", 0.1667, 0.8333, 0.1781], ["N", 0.0, 0.0, 0.1781], ["N", 0.1667, 0.3333, 0.1781], ["N", 0.3333, 0.6667, 0.1781], ["N", 0.3333, 0.1667, 0.1781], ["N", 0.5, 0.5, 0.1781], ["N", 0.6667, 0.8333, 0.1781], ["N", 0.5, 0.0, 0.1781], ["N", 0.6667, 0.3333, 0.1781], ["N", 0.8333, 0.6667, 0.1781], ["N", 0.8333, 0.1667, 0.1781], ["Ga", 0.0, 0.5, 0.2194], ["Ga", 0.1667, 0.8333, 0.2194], ["Ga", 0.0, 0.0, 0.2194], ["Ga", 0.1667, 0.3333, 0.2194], ["Ga", 0.3333, 0.6667, 0.2194], ["Ga", 0.3333, 0.1667, 0.2194], ["Ga", 0.5, 0.5, 0.2194], ["Ga", 0.6667, 0.8333, 0.2194], ["Ga", 0.5, 0.0, 0.2194], ["Ga", 0.6667, 0.3333, 0.2194], ["Ga", 0.8333, 0.6667, 0.2194], ["Ga", 0.8333, 0.1667, 0.2194], ["N", 0.1667, 0.6667, 0.233], ["N", 0.3333, 1.0, 0.233], ["N", 0.1667, 0.1667, 0.233], ["N", 0.3333, 0.5, 0.233], ["N", 0.5, 0.8333, 0.233], ["N", 0.5, 0.3333, 0.233], ["N", 0.6667, 0.6667, 0.233], ["N", 0.8333, 1.0, 0.233], ["N", 0.6667, 0.1667, 0.233], ["N", 0.8333, 0.5, 0.233], ["N", 0.0, 0.8333, 0.233], ["N", 1.0, 0.3333, 0.233], ["H", 0.3333, 1.0, 0.2545], ["H", 0.1667, 0.1667, 0.2545], ["H", 0.3333, 0.5, 0.2545], ["H", 0.5, 0.8333, 0.2545], ["H", 0.6667, 0.6667, 0.2545], ["H", 0.6667, 0.1667, 0.2545], ["H", 0.8333, 0.5, 0.2545], ["H", 0.0, 0.8333, 0.2545], ["H", 1.0, 0.3333, 0.2545], ["N", 0.353, 0.9353, 0.7024], ["Pr", 0.4269, 0.4204, 0.9372], ["O", 0.3521, 0.014, 0.9074], ["N", 0.3984, 0.9891, 0.7588], ["O", 0.1867, 0.3436, 0.8433], ["Ti", 0.8023, 0.3113, 0.8785], ["O", 0.5702, 0.8554, 0.7292], ["O", 0.5926, 0.4948, 0.8437], ["O", 0.5996, 0.4591, 0.7806], ["Pr", 0.1783, 0.1525, 0.6628], ["O", 0.1489, 0.0312, 0.877], ["N", 0.8172, 0.7373, 0.7346], ["Ti", 0.2814, 0.5117, 0.6613], ["O", 0.0506, 0.665, 0.622], ["Pr", 0.6623, 0.7676, 0.8909], ["N", 0.4006, 0.3005, 0.8898], ["N", 0.3848, 0.1275, 0.8337], ["Pr", 0.5634, 0.1542, 0.934], ["Pr", 0.245, 0.766, 0.9268], ["O", 0.3705, 0.1946, 0.7293], ["Ti", 0.9618, 0.7522, 0.7597], ["O", 0.1657, 0.35, 0.6352], ["Pr", 0.1496, 0.5274, 0.8571], ["O", 0.2978, 0.3712, 0.6869], ["Pr", 0.5245, 0.5029, 0.702], ["O", 0.8086, 0.4749, 0.8671], ["O", 0.6988, 0.0954, 0.6808], ["Pr", 0.0226, 0.3687, 0.9332], ["O", 0.1229, 0.7723, 0.8453], ["Ti", 0.5859, 0.1404, 0.838], ["O", 0.6719, 0.264, 0.8079], ["N", 0.9748, 0.325, 0.8829], ["Pr", 0.534, 0.1608, 0.6658], ["N", 0.1104, 0.4141, 0.7603], ["Pr", 0.0168, 0.5192, 0.7267], ["N", 0.8607, 0.7611, 0.795], ["O", 0.3977, 0.5147, 0.7469], ["Ti", 0.8361, 0.0016, 0.9461], ["O", 0.8657, 0.9933, 0.9078], ["O", 0.7588, 0.1556, 0.8483], ["N", 0.1274, 0.9411, 0.7687], ["Pr", 0.183, 0.2716, 0.7326], ["O", 0.3244, 0.6616, 0.633], ["Pr", 0.3698, 0.3413, 0.823], ["O", 0.5043, 0.8145, 0.9131], ["Ti", 0.4885, 0.7786, 0.8252], ["O", 0.2628, 0.6897, 0.7443], ["Ti", 0.9512, 0.8355, 0.7044], ["Ti", 0.0419, 0.8365, 0.8713], ["Pr", 0.9084, 0.2616, 0.7949], ["O", 0.9759, 0.4516, 0.8207], ["O", 0.002, 0.5367, 0.9598], ["N", 0.0325, 0.7756, 0.9064], ["Ti", 0.3709, 0.1314, 0.8757], ["O", 0.9908, 0.0073, 0.9629], ["N", 0.6609, 0.4977, 0.9719], ["Pr", 0.9233, 0.2691, 0.6615], ["O", 0.1604, 0.8613, 0.9612], ["O", 0.4832, 0.942, 0.8267], ["Pr", 0.5745, 0.243, 0.7621], ["O", 0.871, 0.4074, 0.6894], ["O", 0.8649, 0.8201, 0.8583], ["O", 0.1833, 0.567, 0.9046], ["N", 0.7023, 0.8712, 0.6311], ["N", 0.8222, 0.1547, 0.9566], ["Pr", 0.0018, 0.1441, 0.8654], ["Pr", 0.6341, 0.673, 0.7684], ["O", 0.3809, 0.1995, 0.9585], ["Ti", 0.279, 0.5615, 0.7657], ["O", 0.7861, 0.3477, 0.9175], ["O", 0.3549, 0.6519, 0.9611], ["O", 0.9344, 0.5801, 0.7691], ["Ti", 0.8445, 0.8506, 0.6468], ["O", 0.6025, 0.3939, 0.6748], ["Pr", 0.8416, 0.5784, 0.9317], ["O", 0.3547, 0.1645, 0.6347], ["Pr", 0.8229, 0.5178, 0.6532], ["O", 0.4688, 0.6996, 0.8578], ["Pr", 0.813, 0.5271, 0.8165], ["N", 0.4772, 0.9568, 0.9604], ["O", 0.3539, 0.6435, 0.8022], ["Pr", 0.5597, 0.8569, 0.665], ["N", 0.6355, 0.5515, 0.9062], ["Ti", 0.8362, 0.8641, 0.8216], ["O", 0.46, 0.9665, 0.6346], ["O", 0.2277, 0.2242, 0.7836], ["Pr", 0.7925, 0.0602, 0.7236], ["Pr", 0.1572, 0.0227, 0.9319], ["O", 0.0023, 0.2011, 0.6989], ["O", 0.9679, 0.7535, 0.6724], ["Pr", 0.2036, 0.7653, 0.662], ["Ti", 0.41, 0.8663, 0.7332], ["O", 0.4749, 0.6222, 0.6726], ["O", 0.818, 0.8791, 0.6855], ["N", 0.6873, 0.8269, 0.96], ["N", 0.9605, 0.0513, 0.8168], ["Ti", 0.6016, 0.422, 0.8774], ["O", 0.9678, 0.1011, 0.7579], ["N", 0.5819, 0.2119, 0.875], ["O", 0.2002, 0.3344, 0.9571], ["N", 0.1678, 0.5547, 0.6802], ["Ti", 0.064, 0.061, 0.7836], ["Ti", 0.5168, 0.8173, 0.9509], ["O", 0.1121, 0.0155, 0.7076], ["O", 0.7871, 0.6749, 0.6281], ["O", 0.0675, 0.7684, 0.7247], ["O", 0.7698, 0.227, 0.753], ["Ti", 0.2609, 0.0017, 0.732], ["Pr", 0.2685, 0.9181, 0.8067], ["N", 0.0012, 0.0059, 0.6329], ["O", 0.6556, 0.8199, 0.8093], ["N", 0.7744, 0.2985, 0.626]]}, "structure_after_r2scan": {"lattice_angstrom": [[9.567, 5.524, 0.0], [-9.567, 5.524, 0.0], [0.0, 0.0, 47.344]], "sites_fractional": [["Ga", 0.9993, 0.5148, 0.5937], ["Ga", 0.1459, 0.811, 0.5924], ["Ga", 0.9952, 0.0031, 0.5933], ["Ga", 0.1603, 0.3323, 0.5963], ["Ga", 0.3309, 0.6654, 0.5957], ["Ga", 0.3297, 0.1607, 0.5966], ["Ga", 0.5018, 0.5015, 0.5864], ["Ga", 0.6671, 0.8429, 0.5935], ["Ga", 0.4862, 0.9894, 0.5953], ["Ga", 0.6754, 0.3256, 0.5925], ["Ga", 0.8252, 0.67, 0.59], ["Ga", 0.8195, 0.1803, 0.5926], ["N", 0.1723, 0.6642, 0.5773], ["N", 0.3185, 0.9899, 0.5816], ["N", 0.1685, 0.1711, 0.5811], ["N", 0.3297, 0.4965, 0.5814], ["N", 0.4941, 0.8295, 0.5801], ["N", 0.5024, 0.3308, 0.5819], ["N", 0.66, 0.6726, 0.5769], ["N", 0.8331, 0.0138, 0.5793], ["N", 0.6468, 0.1523, 0.577], ["N", 0.8294, 0.5035, 0.5782], ["N", 0.9944, 0.8343, 0.5784], ["N", 0.9992, 0.3415, 0.5811], ["Ga", 0.168, 0.6666, 0.5373], ["Ga", 0.3316, 0.9982, 0.5393], ["Ga", 0.1672, 0.1675, 0.5392], ["Ga", 0.3305, 0.5001, 0.5383], ["Ga", 0.499, 0.8331, 0.5389], ["Ga", 0.5004, 0.3307, 0.5382], ["Ga", 0.6671, 0.6692, 0.5364], ["Ga", 0.8335, 0.0022, 0.5384], ["Ga", 0.664, 0.1636, 0.537], ["Ga", 0.8335, 0.5006, 0.5375], ["Ga", 0.0003, 0.8342, 0.5375], ["Ga", 0.0003, 0.3346, 0.5389], ["N", 0.0, 0.5, 0.5243], ["N", 0.1667, 0.8333, 0.5243], ["N", 0.0, 0.0, 0.5243], ["N", 0.1667, 0.3333, 0.5243], ["N", 0.3333, 0.6667, 0.5243], ["N", 0.3333, 0.1667, 0.5243], ["N", 0.5, 0.5, 0.5243], ["N", 0.6667, 0.8333, 0.5243], ["N", 0.5, 0.0, 0.5243], ["N", 0.6667, 0.3333, 0.5243], ["N", 0.8333, 0.6667, 0.5243], ["N", 0.8333, 0.1667, 0.5243], ["Ga", 0.0, 0.5, 0.4829], ["Ga", 0.1667, 0.8333, 0.4829], ["Ga", 0.0, 0.0, 0.4829], ["Ga", 0.1667, 0.3333, 0.4829], ["Ga", 0.3333, 0.6667, 0.4829], ["Ga", 0.3333, 0.1667, 0.4829], ["Ga", 0.5, 0.5, 0.4829], ["Ga", 0.6667, 0.8333, 0.4829], ["Ga", 0.5, 0.0, 0.4829], ["Ga", 0.6667, 0.3333, 0.4829], ["Ga", 0.8333, 0.6667, 0.4829], ["Ga", 0.8333, 0.1667, 0.4829], ["N", 0.1667, 0.6667, 0.4694], ["N", 0.3333, 1.0, 0.4694], ["N", 0.1667, 0.1667, 0.4694], ["N", 0.3333, 0.5, 0.4694], ["N", 0.5, 0.8333, 0.4694], ["N", 0.5, 0.3333, 0.4694], ["N", 0.6667, 0.6667, 0.4694], ["N", 0.8333, 1.0, 0.4694], ["N", 0.6667, 0.1667, 0.4694], ["N", 0.8333, 0.5, 0.4694], ["N", 0.0, 0.8333, 0.4694], ["N", 1.0, 0.3333, 0.4694], ["Ga", 0.1667, 0.6667, 0.4281], ["Ga", 0.3333, 1.0, 0.4281], ["Ga", 0.1667, 0.1667, 0.4281], ["Ga", 0.3333, 0.5, 0.4281], ["Ga", 0.5, 0.8333, 0.4281], ["Ga", 0.5, 0.3333, 0.4281], ["Ga", 0.6667, 0.6667, 0.4281], ["Ga", 0.8333, 1.0, 0.4281], ["Ga", 0.6667, 0.1667, 0.4281], ["Ga", 0.8333, 0.5, 0.4281], ["Ga", 0.0, 0.8333, 0.4281], ["Ga", 1.0, 0.3333, 0.4281], ["N", 0.0, 0.5, 0.4145], ["N", 0.1667, 0.8333, 0.4145], ["N", 0.0, 0.0, 0.4145], ["N", 0.1667, 0.3333, 0.4145], ["N", 0.3333, 0.6667, 0.4145], ["N", 0.3333, 0.1667, 0.4145], ["N", 0.5, 0.5, 0.4145], ["N", 0.6667, 0.8333, 0.4145], ["N", 0.5, 0.0, 0.4145], ["N", 0.6667, 0.3333, 0.4145], ["N", 0.8333, 0.6667, 0.4145], ["N", 0.8333, 0.1667, 0.4145], ["Ga", 0.0, 0.5, 0.3732], ["Ga", 0.1667, 0.8333, 0.3732], ["Ga", 0.0, 0.0, 0.3732], ["Ga", 0.1667, 0.3333, 0.3732], ["Ga", 0.3333, 0.6667, 0.3732], ["Ga", 0.3333, 0.1667, 0.3732], ["Ga", 0.5, 0.5, 0.3732], ["Ga", 0.6667, 0.8333, 0.3732], ["Ga", 0.5, 0.0, 0.3732], ["Ga", 0.6667, 0.3333, 0.3732], ["Ga", 0.8333, 0.6667, 0.3732], ["Ga", 0.8333, 0.1667, 0.3732], ["N", 0.1667, 0.6667, 0.3597], ["N", 0.3333, 1.0, 0.3597], ["N", 0.1667, 0.1667, 0.3597], ["N", 0.3333, 0.5, 0.3597], ["N", 0.5, 0.8333, 0.3597], ["N", 0.5, 0.3333, 0.3597], ["N", 0.6667, 0.6667, 0.3597], ["N", 0.8333, 1.0, 0.3597], ["N", 0.6667, 0.1667, 0.3597], ["N", 0.8333, 0.5, 0.3597], ["N", 0.0, 0.8333, 0.3597], ["N", 1.0, 0.3333, 0.3597], ["H", 0.3333, 1.0, 0.3381], ["H", 0.1667, 0.1667, 0.3381], ["H", 0.3333, 0.5, 0.3381], ["H", 0.5, 0.8333, 0.3381], ["H", 0.6667, 0.6667, 0.3381], ["H", 0.6667, 0.1667, 0.3381], ["H", 0.8333, 0.5, 0.3381], ["H", 0.0, 0.8333, 0.3381], ["H", 1.0, 0.3333, 0.3381], ["Ga", 0.006, 0.5043, 0.9984], ["Ga", 0.1668, 0.8334, 0.9983], ["Ga", 0.0019, 0.9986, 0.0024], ["Ga", 0.1752, 0.3313, 0.9964], ["Ga", 0.3378, 0.6626, 0.0004], ["Ga", 0.3397, 0.1655, 0.9981], ["Ga", 0.5212, 0.4999, 0.0016], ["Ga", 0.6754, 0.8347, 0.0011], ["Ga", 0.5001, 0.9977, 0.9992], ["Ga", 0.6685, 0.3504, 0.9998], ["Ga", 0.8204, 0.6512, 0.001], ["Ga", 0.8352, 0.1696, 0.9971], ["N", 0.1728, 0.6687, 0.0125], ["N", 0.3333, 0.9986, 0.0129], ["N", 0.1729, 0.1662, 0.0124], ["N", 0.3435, 0.4966, 0.0118], ["N", 0.5048, 0.8321, 0.0137], ["N", 0.4964, 0.3259, 0.0156], ["N", 0.6708, 0.6708, 0.016], ["N", 0.837, 0.0048, 0.0142], ["N", 0.6683, 0.1743, 0.011], ["N", 0.8424, 0.4999, 0.0149], ["N", 0.9944, 0.8247, 0.0125], ["N", 0.0086, 0.3362, 0.011], ["Ga", 0.1671, 0.667, 0.0541], ["Ga", 0.3334, 0.0003, 0.0542], ["Ga", 0.1689, 0.168, 0.0541], ["Ga", 0.3344, 0.4988, 0.0539], ["Ga", 0.5006, 0.8333, 0.0547], ["Ga", 0.4989, 0.3314, 0.0558], ["Ga", 0.6672, 0.6677, 0.0563], ["Ga", 0.8334, 0.0011, 0.055], ["Ga", 0.6672, 0.1682, 0.0534], ["Ga", 0.8348, 0.4997, 0.0554], ["Ga", 0.9991, 0.8314, 0.0544], ["Ga", 0.0013, 0.3336, 0.0532], ["N", 0.0, 0.5, 0.0684], ["N", 0.1667, 0.8333, 0.0684], ["N", 0.0, 0.0, 0.0684], ["N", 0.1667, 0.3333, 0.0684], ["N", 0.3333, 0.6667, 0.0684], ["N", 0.3333, 0.1667, 0.0684], ["N", 0.5, 0.5, 0.0684], ["N", 0.6667, 0.8333, 0.0684], ["N", 0.5, 0.0, 0.0684], ["N", 0.6667, 0.3333, 0.0684], ["N", 0.8333, 0.6667, 0.0684], ["N", 0.8333, 0.1667, 0.0684], ["Ga", 0.0, 0.5, 0.1097], ["Ga", 0.1667, 0.8333, 0.1097], ["Ga", 0.0, 0.0, 0.1097], ["Ga", 0.1667, 0.3333, 0.1097], ["Ga", 0.3333, 0.6667, 0.1097], ["Ga", 0.3333, 0.1667, 0.1097], ["Ga", 0.5, 0.5, 0.1097], ["Ga", 0.6667, 0.8333, 0.1097], ["Ga", 0.5, 0.0, 0.1097], ["Ga", 0.6667, 0.3333, 0.1097], ["Ga", 0.8333, 0.6667, 0.1097], ["Ga", 0.8333, 0.1667, 0.1097], ["N", 0.1667, 0.6667, 0.1232], ["N", 0.3333, 1.0, 0.1232], ["N", 0.1667, 0.1667, 0.1232], ["N", 0.3333, 0.5, 0.1232], ["N", 0.5, 0.8333, 0.1232], ["N", 0.5, 0.3333, 0.1232], ["N", 0.6667, 0.6667, 0.1232], ["N", 0.8333, 1.0, 0.1232], ["N", 0.6667, 0.1667, 0.1232], ["N", 0.8333, 0.5, 0.1232], ["N", 0.0, 0.8333, 0.1232], ["N", 1.0, 0.3333, 0.1232], ["Ga", 0.1667, 0.6667, 0.1646], ["Ga", 0.3333, 1.0, 0.1646], ["Ga", 0.1667, 0.1667, 0.1646], ["Ga", 0.3333, 0.5, 0.1646], ["Ga", 0.5, 0.8333, 0.1646], ["Ga", 0.5, 0.3333, 0.1646], ["Ga", 0.6667, 0.6667, 0.1646], ["Ga", 0.8333, 1.0, 0.1646], ["Ga", 0.6667, 0.1667, 0.1646], ["Ga", 0.8333, 0.5, 0.1646], ["Ga", 0.0, 0.8333, 0.1646], ["Ga", 1.0, 0.3333, 0.1646], ["N", 0.0, 0.5, 0.1781], ["N", 0.1667, 0.8333, 0.1781], ["N", 0.0, 0.0, 0.1781], ["N", 0.1667, 0.3333, 0.1781], ["N", 0.3333, 0.6667, 0.1781], ["N", 0.3333, 0.1667, 0.1781], ["N", 0.5, 0.5, 0.1781], ["N", 0.6667, 0.8333, 0.1781], ["N", 0.5, 0.0, 0.1781], ["N", 0.6667, 0.3333, 0.1781], ["N", 0.8333, 0.6667, 0.1781], ["N", 0.8333, 0.1667, 0.1781], ["Ga", 0.0, 0.5, 0.2194], ["Ga", 0.1667, 0.8333, 0.2194], ["Ga", 0.0, 0.0, 0.2194], ["Ga", 0.1667, 0.3333, 0.2194], ["Ga", 0.3333, 0.6667, 0.2194], ["Ga", 0.3333, 0.1667, 0.2194], ["Ga", 0.5, 0.5, 0.2194], ["Ga", 0.6667, 0.8333, 0.2194], ["Ga", 0.5, 0.0, 0.2194], ["Ga", 0.6667, 0.3333, 0.2194], ["Ga", 0.8333, 0.6667, 0.2194], ["Ga", 0.8333, 0.1667, 0.2194], ["N", 0.1667, 0.6667, 0.233], ["N", 0.3333, 1.0, 0.233], ["N", 0.1667, 0.1667, 0.233], ["N", 0.3333, 0.5, 0.233], ["N", 0.5, 0.8333, 0.233], ["N", 0.5, 0.3333, 0.233], ["N", 0.6667, 0.6667, 0.233], ["N", 0.8333, 1.0, 0.233], ["N", 0.6667, 0.1667, 0.233], ["N", 0.8333, 0.5, 0.233], ["N", 0.0, 0.8333, 0.233], ["N", 1.0, 0.3333, 0.233], ["H", 0.3333, 1.0, 0.2545], ["H", 0.1667, 0.1667, 0.2545], ["H", 0.3333, 0.5, 0.2545], ["H", 0.5, 0.8333, 0.2545], ["H", 0.6667, 0.6667, 0.2545], ["H", 0.6667, 0.1667, 0.2545], ["H", 0.8333, 0.5, 0.2545], ["H", 0.0, 0.8333, 0.2545], ["H", 1.0, 0.3333, 0.2545], ["N", 0.3315, 0.9125, 0.7012], ["Pr", 0.4225, 0.4027, 0.9358], ["O", 0.3384, 0.9867, 0.9052], ["N", 0.3992, 0.9747, 0.7568], ["O", 0.1787, 0.3134, 0.8422], ["Ti", 0.7939, 0.2872, 0.8769], ["O", 0.5511, 0.8399, 0.7228], ["O", 0.5779, 0.4602, 0.8417], ["O", 0.5915, 0.4299, 0.7801], ["Pr", 0.161, 0.1382, 0.6631], ["O", 0.1403, 0.0122, 0.8751], ["N", 0.8008, 0.7155, 0.7336], ["Ti", 0.2896, 0.5023, 0.6642], ["O", 0.0418, 0.6578, 0.623], ["Pr", 0.6744, 0.7623, 0.8938], ["N", 0.3993, 0.2736, 0.8919], ["N", 0.3748, 0.1042, 0.832], ["Pr", 0.544, 0.1434, 0.9304], ["Pr", 0.2425, 0.7517, 0.9256], ["O", 0.3733, 0.1855, 0.7278], ["Ti", 0.9501, 0.7181, 0.7569], ["O", 0.148, 0.334, 0.6368], ["Pr", 0.1384, 0.4955, 0.8548], ["O", 0.2956, 0.351, 0.6877], ["Pr", 0.5147, 0.4803, 0.7042], ["O", 0.7959, 0.4505, 0.8658], ["O", 0.6871, 0.093, 0.6812], ["Pr", 0.022, 0.36, 0.9316], ["O", 0.1104, 0.7536, 0.8431], ["Ti", 0.5776, 0.1127, 0.8362], ["O", 0.6655, 0.2336, 0.8056], ["N", 0.9643, 0.2995, 0.8823], ["Pr", 0.4981, 0.1283, 0.6697], ["N", 0.1055, 0.3879, 0.764], ["Pr", 0.0062, 0.4772, 0.7286], ["N", 0.8617, 0.747, 0.7938], ["O", 0.3895, 0.4962, 0.7496], ["Ti", 0.8454, 0.9996, 0.9469], ["O", 0.8846, 0.9884, 0.909], ["O", 0.7507, 0.1284, 0.8467], ["N", 0.1161, 0.9049, 0.7645], ["Pr", 0.1767, 0.2551, 0.7338], ["O", 0.3148, 0.6508, 0.6354], ["Pr", 0.3593, 0.3089, 0.8192], ["O", 0.5099, 0.817, 0.9129], ["Ti", 0.4845, 0.7571, 0.8251], ["O", 0.2474, 0.6707, 0.75], ["Ti", 0.9348, 0.8181, 0.7042], ["Ti", 0.0309, 0.8173, 0.8694], ["Pr", 0.8962, 0.2324, 0.7944], ["O", 0.9593, 0.4208, 0.8214], ["O", 0.9987, 0.5236, 0.9592], ["N", 0.0204, 0.7579, 0.9052], ["Ti", 0.3635, 0.1082, 0.8741], ["O", 0.9998, 0.0051, 0.9635], ["N", 0.6605, 0.491, 0.9712], ["Pr", 0.908, 0.2569, 0.6601], ["O", 0.1566, 0.8466, 0.96], ["O", 0.4715, 0.9163, 0.8253], ["Pr", 0.5773, 0.2267, 0.7597], ["O", 0.9387, 0.4628, 0.6796], ["O", 0.8559, 0.8114, 0.8578], ["O", 0.179, 0.554, 0.9021], ["N", 0.6923, 0.8643, 0.6322], ["N", 0.8373, 0.1536, 0.9574], ["Pr", 0.9899, 0.1178, 0.863], ["Pr", 0.6279, 0.6459, 0.7681], ["O", 0.3755, 0.1888, 0.9577], ["Ti", 0.2697, 0.5406, 0.7694], ["O", 0.7737, 0.3271, 0.9161], ["O", 0.3523, 0.6587, 0.9609], ["O", 0.9147, 0.5453, 0.7678], ["Ti", 0.8322, 0.839, 0.6475], ["O", 0.6074, 0.366, 0.6821], ["Pr", 0.8344, 0.5549, 0.9304], ["O", 0.3452, 0.163, 0.6358], ["Pr", 0.7903, 0.4967, 0.6518], ["O", 0.5081, 0.7064, 0.858], ["Pr", 0.7985, 0.497, 0.8151], ["N", 0.4872, 0.9627, 0.9602], ["O", 0.332, 0.6074, 0.8079], ["Pr", 0.5338, 0.8362, 0.6648], ["N", 0.632, 0.5363, 0.9047], ["Ti", 0.8182, 0.8394, 0.82], ["O", 0.4678, 0.9702, 0.6341], ["O", 0.2101, 0.1772, 0.7814], ["Pr", 0.7838, 0.0429, 0.7215], ["Pr", 0.1419, 0.9981, 0.9287], ["O", 0.9954, 0.2169, 0.7012], ["O", 0.9269, 0.7308, 0.6716], ["Pr", 0.1454, 0.7067, 0.6697], ["Ti", 0.3893, 0.8377, 0.7317], ["O", 0.4878, 0.6025, 0.6703], ["O", 0.8248, 0.8913, 0.6864], ["N", 0.6892, 0.8268, 0.9601], ["N", 0.9407, 0.0262, 0.8138], ["Ti", 0.5949, 0.4024, 0.8763], ["O", 0.958, 0.0701, 0.7547], ["N", 0.5725, 0.1841, 0.8734], ["O", 0.1997, 0.3379, 0.9569], ["N", 0.2163, 0.5618, 0.69], ["Ti", 0.0414, 0.0175, 0.7809], ["Ti", 0.5189, 0.8197, 0.9504], ["O", 0.1082, 0.9978, 0.7064], ["O", 0.7734, 0.6654, 0.6269], ["O", 0.0354, 0.7184, 0.7205], ["O", 0.784, 0.2289, 0.7488], ["Ti", 0.2616, 0.9944, 0.7312], ["Pr", 0.2594, 0.8962, 0.805], ["N", 0.9913, 0.9862, 0.6324], ["O", 0.6412, 0.7984, 0.8045], ["N", 0.7777, 0.3013, 0.6244]]}, "definitions": "The barrier for holes is the channel's valence edge less the insulator's, and that for electrons is the insulator's conduction edge less the channel's. By our own rule, the glass's valence edge passes over one filled level for every 20 anions, which in oxides usually puts it 0.2 to 0.7 eV under the highest, and with nitrogen can put it further. Its conduction edge passes over up to as many empty levels that are spread over fewer than ten atoms.", "run_times": ["r²SCAN and HSE06 on the channel's crystal in our DFT code (4 atoms): 11 s on 16 vCPUs (Intel Xeon).", "melt, quench and vibrations of the glass with PET-MAD, 6 runs (99 atoms): 926 to 1,402 s each on 4 vCPUs (AMD EPYC, Intel Xeon).", "r²SCAN relaxation of the glass in our DFT code, 6 runs (99 atoms): 269 to 1,143 s each on 16 vCPUs (Intel Xeon).", "levels of the glass in our DFT code, once with HSE06 and twice with dielectric-dependent PBE0, 6 runs (99 atoms): 393 to 760 s each on 16 vCPUs (Intel Xeon).", "melt and quench of the insulator on the channel with PET-MAD, 10 runs (280 atoms): 1,104 to 1,609 s each on 16 vCPUs (AMD EPYC).", "r²SCAN relaxation of the stack in our DFT code, 10 runs (370 atoms): 671 to 1,800 s each on 16 vCPUs (Intel Xeon)."]}